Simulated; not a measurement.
{"formula": "Sr2MgSbO6", "space_group": "Fm-3m", "property": "relaxed structure and formation energy", "method": {"name": "r²SCAN", "program": "dft", "known_error": "On oxides and halides in our tests, it missed measured formation enthalpies by 0.07 eV per atom and volumes by 1% on average. Its competing phases and elements may have used any of our builds. Put on one zero, their energies agreed within 0.13 meV per atom in nine of ten, but about one magnetic run in fifty ended in another state."}, "notes": ["A learned potential took the relaxation's first steps, and DFT finished it. No distortion of lower symmetry was looked for, except any that an order of spins or orbitals brings, so the crystal may be unstable against one.", "The values with spin–orbit coupling rest on a further run, with no atom moved and the spins started along c. All the others leave it out.", "The hull is built from a list of measured and predicted phases of these elements, in the same method. Most of those were relaxed by a learned potential and then loosely by DFT, which in a few left the potential's cell as it was.", "The states at the Fermi level are averaged over about 0.1 eV.", "The formation energy is relative to fcc Sr (ferromagnetic in r²SCAN, unlike the real metal; the moments lower that metal by about 8 meV per Sr atom), hcp Mg, rhombohedral Sb and O₂ molecules.", "Our list of phases has no other structure of this formula, so none was compared.", "r²SCAN can give a metal moments that are too large, or that the real one lacks, and can choose the wrong order."], "caution": "Some of these results are doubtful; see the notes after them.", "values": {"formation_energy_eV_per_atom": -2.477, "energy_above_hull_meV_per_atom": 38, "cohesive_energy_eV_per_atom": 4.97, "band_gap_eV": 0.0, "states_at_fermi_level_per_eV_per_atom": 0.4, "unenhanced_sommerfeld_coefficient_mJ_per_K2_per_mol_of_atoms": 0.93, "density_g_per_cm3": 5.43, "volume_Å3_per_atom": 12.76, "magnetic_order": "ferromagnetic", "kind_of_order_is_decided_in_this_method": false, "net_moment_μB_per_formula_unit": 1.0, "formation_energy_with_spin_orbit_eV_per_atom": -2.473, "band_gap_with_spin_orbit_eV": 0.0, "states_at_fermi_level_with_spin_orbit_per_eV_per_atom": 0.4, "dimensions_of_bonding": 3, "is_polar": false, "nearest_neighbours_Å": {"Sb–O": 1.96, "Mg–O": 2.03, "Sr–O": 2.83}, "neighbours": {"Sr": "12 O at 2.83 Å [SrO₁₂ cuboctahedron]", "Mg": "6 O at 2.03 Å [MgO₆ octahedron]", "Sb": "6 O at 1.96 Å [SbO₆ octahedron]", "O": "1 Sb at 1.96 Å, 1 Mg at 2.03 Å and 4 Sr at 2.83 Å"}, "shortest_distances_of_other_pairs_Å": {"Sr–Mg": 3.46, "Sr–Sb": 3.46, "Sr–Sr": 4.0, "Mg–Sb": 4.0}, "lowest_mixture_of_other_formulas": [{"formula": "Sr3MgSb2O9", "space_group": "P-3m1", "share_of_atoms": 0.75, "formation_energy_eV_per_atom": -2.537, "structure_is_from": "Alexandria"}, {"formula": "SrO2", "space_group": "C2/c", "share_of_atoms": 0.15, "formation_energy_eV_per_atom": -2.097, "structure_is_from": "OQMD"}, {"formula": "MgO", "space_group": "Fm-3m", "share_of_atoms": 0.1, "formation_energy_eV_per_atom": -2.973, "structure_is_from": "the Materials Project"}], "energy_above_that_mixture_meV_per_atom": 38}, "structure": {"cell": {"a": 7.991}, "sites": [["Sr", "8c", 0.25, 0.25, 0.25], ["Mg", "4a", 0, 0, 0], ["Sb", "4b", 0.5, 0.5, 0.5], ["O", "24e", 0.2545, 0, 0]], "relaxed_in": "r²SCAN", "before_relaxation": {"source": "a calculated one from the Open Quantum Materials Database", "space_group": "Fm-3m", "cell": {"a": 8.002}, "sites": [["Sr", "8c", 0.25, 0.25, 0.25], ["Mg", "4a", 0, 0, 0], ["Sb", "4b", 0.5, 0.5, 0.5], ["O", "24e", 0.253, 0, 0]]}}, "notes_on_the_results": {"notes": ["Through its 12 O, Sr shares faces with 6 Sr, 4 Mg and 4 Sb, and corners with 12 Sr. Through its 6 O, Mg shares faces with 8 Sr, and corners with 6 Sb. Through its 6 O, Sb shares faces with 8 Sr, and corners with 6 Mg.", "The SrO₂ in the mixture lies 9 meV per atom below a measured form, which is in space group I4/mmm (COD 1010114).", "The magnetic order is undecided, since the lowest states are too close to rank with confidence.", "The crystal's carriers and moments are those of holes in its anions' p bands. A functional without exact exchange spreads such holes too far, and so can a hybrid on the same symmetric structure. A real crystal would probably trap them, on single anions or in bonds between two, and not be a magnetic metal."]}, "run_times": {"relaxation_and_ground_state": ["The learned potential PET-MAD, first guess at the structure, which DFT may not use (10 atoms): 15 s on 4 vCPUs (AMD EPYC).", "r²SCAN single point, 14 runs: from 5 s (10 atoms, 6×6×6 k-mesh, light settings) to 31 s (10 atoms, 6×6×6 k-mesh, spin-polarised, light settings) on 4 vCPUs (AMD EPYC), summing to 3.4 min.", "r²SCAN relaxation (10 atoms, 7×7×7 k-mesh, spin-polarised, 5 steps): 8 s on 16 vCPUs (AMD EPYC).", "r²SCAN single point with band energies (10 atoms, 9×9×9 k-mesh, bands at 72 k-points, spin-polarised): 9 s on 16 vCPUs (AMD EPYC).", "r²SCAN single point with band energies (10 atoms, 9×9×9 k-mesh, bands at 2 k-points, spin-polarised): 11 s on 4 vCPUs (AMD EPYC).", "r²SCAN single point with density of states (10 atoms, 5×5×5 k-mesh, 10×10×10 k-mesh for the density of states, spin-polarised): 13 s on 4 vCPUs (AMD EPYC).", "r²SCAN+SOC single point with density of states (10 atoms, 5×5×5 k-mesh, 10×10×10 k-mesh for the density of states): 19 s on 16 vCPUs (AMD EPYC).", "Together these used 26 vCPU-minutes."]}}